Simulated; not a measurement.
{"formula": "MnRhSnO6", "space_group": "P4_2nm", "property": "magnetic ground state among collinear orders", "method": {"name": "r²SCAN+U (U = 1.7 eV on Mn)", "program": "dft", "known_error": "On oxides and halides with a U in our tests, it told rightly whether a magnet has a net moment or is an antiferromagnet in 158 of 184, missed measured ordered moments by 0.3 μB on average, and gave an order to 10 of 11 that really have none. Its competing phases and elements may have used one too. Put on one zero, their energies agreed within 0.13 meV per atom in nine of ten, but about one magnetic run in fifty ended in another state."}, "notes": ["The moments are spins alone, and a site's is that within a sphere whose radius is about 0.4 of its atom's shortest bond. That holds only a third to three quarters of a 4d or 5d ion's spin.", "A label such as O1 counts that element's sites, in the structure's order.", "The values with spin–orbit coupling rest on a further run, with no atom moved and the spins started along c. All the others leave it out.", "The magnetic orders were compared without spin–orbit coupling, which is strong on Rh, and can change which is lowest."], "caution": "Some of these results are doubtful; see the notes after them.", "values": {"magnetic_order": "ferrimagnetic", "kind_of_order_is_decided_in_this_method": true, "net_moment_μB_per_formula_unit": 2.0, "magnetisation_T": 0.24, "site_moments_μB": {"Mn": 2.65, "Rh": -0.51, "O1": -0.03, "O2": -0.12, "O3": -0.05}, "with_spin_orbit": {"sizes_of_spin_moments_μB": {"Mn": 2.65, "Rh": 0.5}, "net_spin_moment_μB_per_formula_unit": 2.01}, "without_it_on_the_same_k_points": {"sizes_of_spin_moments_μB": {"Mn": 2.65, "Rh": 0.51}, "net_spin_moment_μB_per_formula_unit": 2.0}, "list_of_orders": [{"order": "the ground state's order (spins opposed in all of the Mn–Rh pairs at 3.07 Å, all at 3.57 Å and none of the Mn–Mn pairs at 4.55 Å)", "energy_meV_per_magnetic_atom": -45}, {"order": "spins opposed in all of the Mn–Rh pairs at 3.07 Å, half at 3.57 Å and all of the Mn–Mn pairs at 4.55 Å", "energy_meV_per_magnetic_atom": -38}, {"order": "spins opposed in none of the Mn–Rh pairs at 3.07 Å, all at 3.57 Å and none of the Mn–Mn pairs at 4.55 Å", "energy_meV_per_magnetic_atom": -37}, {"order": "parallel spins", "energy_meV_per_magnetic_atom": 0}]}, "structure": {"cell": {"a": 4.55, "c": 9.236}, "sites": [["Mn", "2a", 0, 0, 0], ["Rh", "2a", 0, 0, 0.3339], ["Sn", "2a", 0, 0, 0.6655], ["O", "4c", 0.1846, 0.1846, 0.1598], ["O", "4c", 0.1963, 0.1963, 0.8403], ["O", "4c", 0.2034, 0.2034, 0.4967]], "relaxed_in": "r²SCAN+U (U = 1.7 eV on Mn)", "starting_structure": "a calculated one from the Alexandria database"}, "ground_state": {"method": "r²SCAN+U", "program": "dft", "energy_above_hull_meV_per_atom": 80}, "notes_on_the_results": {"notes": ["By their coarse meshes of k-points, the list's energies can be several meV off.", "Spins are opposed in all of the Mn–Rh pairs at 3.08 Å and in all at 3.56 Å.", "This is the lowest state found from 21 collinear starts. The list's distances and energies, per Mn or Rh atom, are from rougher runs with fewer k-points, on the structure relaxed from parallel spins. With the two compared states relaxed and with the full k-points, this state lies 46 meV per Mn or Rh atom below parallel spins. The list leaves out further states, from −36 up.", "The electrons with a U may settle in several states, and this is the lowest that a search found in this cell.", "The crystal has moments on Rh, which has no U, and in our tests on such compounds so narrow a gap in r²SCAN+U was typically a seventh of HSE06's."]}}